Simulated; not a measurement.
{"formula": "Be2Sn2AsP3", "space_group": "C2", "property": "second-order optical susceptibility", "method": {"name": "r²SCAN perturbation theory to third order, for the electrons at low frequency with the ions held", "program": "The DFT code, with our own scripts for the figures over directions", "known_error": "In our tests on CdTe, ZnGeP₂, GaAs and ZnO, whose gaps in r²SCAN are under 1.5 eV, the largest entries were 1.2, 1.2, 1.35 and 3.2 times those measured with infrared light (ZnO's by Zu et al., arXiv:2304.14532), and a smaller entry was far rougher."}, "notes": ["The response has local fields but no excitons, and keeps r²SCAN's own gap, which is about 1.1 eV on its k-mesh, though a mesh can miss the band edges.", "d is half of χ⁽²⁾, in Voigt's notation with x along a, y along b and z normal to both. Symmetry, and Kleinman's at low frequency, gives the entries that aren't listed, and all change sign in the inverted crystal.", "A powder's d is Kurtz and Perry's root mean square over orientations, which ignores phase matching. The largest d is a size, without its sign.", "The values leave out spin–orbit coupling."], "structure": {"cell": {"a": 12.241, "b": 5.459, "c": 5.459, "beta": 116.31}, "sites": [["Be", "4c", 0.1285, 0, 0.3872], ["Sn", "4c", 0.1259, 0.5118, 0.872], ["As", "2a", 0, 0.2001, 0], ["P", "2b", 0, 0.8081, 0.5], ["P", "4c", 0.2499, 0.2562, 0.7005]], "relaxed_in": "r²SCAN", "starting_structure": "a calculated one from the Open Quantum Materials Database"}, "values": {"powder_d_pm_per_V": 28.2, "largest_d_with_pump_and_harmonic_polarised_alike_pm_per_V": 42.7, "light_polarised_for_that_d": "at θ = 39° from z and φ = 68° from x", "d_pm_per_V": {"d23": 30.9, "d16": -24.1, "d14": 18.4, "d22": 2.69}, "refractive_indices_for_light_polarised": {"at θ = 78° from z and φ = 0° from x": 3.125, "along b": 3.227, "at θ = 12° from z and φ = 180° from x": 3.239}, "miller_ratio_pm_per_V": 0.036}, "ground_state": {"method": "r²SCAN", "program": "dft", "energy_above_hull_meV_per_atom": 6, "magnetic_order": "none"}, "notes_on_the_results": {"notes": ["Miller's ratio is the powder's d over the cube of the mean linear susceptibility. The run bounds its own numerical error at 0.03 pm/V in an entry of d.", "The remaining notes are on the crystal's structure and ground state.", "At its size, the gap in r²SCAN is typically 20 to 40% too narrow, by our tests, and can be under half the real one."]}, "run_times": {"this_property": ["r²SCAN DFPT Raman tensors and χ⁽²⁾ with their ground state (8 atoms, 5×5×5 k-mesh, 9×9×9 k-mesh for the density and further k-points of its own for the field's response): 7.4 min on 16 vCPUs (AMD EPYC)."]}}